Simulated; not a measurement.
{"formula": "Nb6NiAl2", "space_group": "P-62m", "property": "orbital make-up of the electronic states", "method": {"name": "r²SCAN, with Löwdin's projections of the states", "program": "our DFT code", "known_error": "In our tests on 61 crystals, our DFT code and VASP agreed within 0.05 eV on a centre and 1 point on a share nine times in ten, but another choice of orbitals often changes a share by 10 to 60% of itself, and typically moves a centre by 0.1 eV, or by 0.3 for an early metal's d and 0.7 for a metal's p."}, "notes": ["Our DFT code projects the states on free atoms' orbitals, made orthogonal by Löwdin's method, and our own script averages over energy, so counts and shares are approximate.", "A shell's centre is the mean energy of the middle 80% of its filled states, over all its element's atoms, and its marks are the means around their 10% and 90% points. Its count includes its share of the bonds, so a formally empty shell has one too.", "Energies are from the Fermi level, and states are counted down to −12 eV, or −17 for Nb 4d and Al 3p. A shell may have gaps between its marks, so its centre is a mean and needn't be a level. Weight in a distant band can pull a mark far out, and the centre too.", "Densities of states are of both spins, and are converged to about 5%, except beside narrow peaks and in dips. Those at the Fermi level are averaged over about 0.1 eV, so beside a steep edge they take in its tail.", "The rest of the states lies in shells that aren't named, such as most elements' outer s, or in no orbital, as between the atoms. Most metals' empty p shells aren't projected on, so their neighbours' counts and shares take in part of that weight."], "values": {"filled_shells": {"Nb 4d": {"electrons_per_atom": 4.3, "centre_eV": -1.9, "lower_mark_eV": -4.2, "upper_mark_eV": -0.5}, "Ni 3d": {"electrons_per_atom": 8.6, "centre_eV": -3.04, "lower_mark_eV": -3.8, "upper_mark_eV": -1.4}, "Al 3p": {"electrons_per_atom": 2.2, "centre_eV": -2.35, "lower_mark_eV": -4.7, "upper_mark_eV": -0.6}}, "states_at_the_fermi_level_per_eV_per_atom": 0.7, "mean_states_per_eV_per_atom_in_ranges_from_the_fermi_level": {"−1.5 to 0 eV": 1.08, "−0.3 to 0 eV": 0.74, "0 to 0.3 eV": 0.57, "0 to 1.5 eV": 0.76}, "shares_at_the_fermi_level_percent": {"Nb 4d": 76, "Ni 3d": 9, "Al 3p": 7, "the rest": 8}, "states_at_the_fermi_level_per_eV_per_atom_of_its_element": {"Nb 4d": 0.79, "Ni 3d": 0.58, "Al 3p": 0.21}}, "structure": {"cell": {"a": 7.182, "c": 3.418}, "sites": [["Nb", "3f", 0.4056, 0, 0], ["Nb", "3g", 0.747, 0, 0.5], ["Ni", "1a", 0, 0, 0], ["Al", "2d", "1/3", "2/3", 0.5]], "relaxed_in": "r²SCAN", "starting_structure": "a calculated one from the Alexandria database"}, "ground_state": {"method": "r²SCAN", "program": "our DFT code", "energy_above_hull_meV_per_atom": 97, "magnetic_order": "none"}, "notes_on_the_results": {"notes": ["Within 1.5 eV of the Fermi level the density of states, per eV and atom and averaged over about 0.1 eV, is highest (1.69) at −0.85 eV. It stays above half of that from −2.18 to −0.48 eV, which reaches beyond those 1.5 eV. Within 1.5 eV of the Fermi level it is lowest (0.24) at the upper end of that range."]}, "run_times": {"this_property": ["Our DFT code, r²SCAN single point with density of states (9 atoms, 360 k-points, 2,299-point k-mesh for the density of states): 15 s on 16 vCPUs (AMD EPYC)."]}}